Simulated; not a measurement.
{"formula": "C25H34O3", "space_group": "P1", "property": "electric field gradients and quadrupole couplings", "method": {"name": "r²SCAN+rVV10", "program": "dft", "known_error": "In our tests on 74 crystals, 83 quadrupole couplings of various elements lay typically 10% from the measured ones, and within 25% four times in five, though small ones can be far off."}, "notes": ["The gradients are for atoms at rest. Vzz is the tensor's principal value of largest size. A coupling is the size of eQVzz/h, for the isotope's tabulated quadrupole moment Q (Stone, IAEA, INDC(NDS)-0833, 2021). A site's number counts its element's sites in the structure's order.", "Our tests had no ²H. Where water or a CH₃, NH₃ or NH₄ group turns, a measured coupling is an average, and can be far smaller.", "The remaining notes are on the crystal's structure and ground state.", "In a crystal of molecules, the gap in r²SCAN+rVV10 was typically 35 to 45% narrower than by G₀W₀ in our tests."], "caution": "Some of these results are doubtful; see the notes after them.", "structure": {"cell": {"a": 6.083, "b": 6.738, "c": 13.559, "alpha": 81.52, "beta": 77.27, "gamma": 70.8}, "sites": [["C", "1a", 0, 0, 0], ["C", "1a", -0.0179, 0.4858, 0.523], ["C", "1a", 0.0412, 0.2242, 0.8381], ["C", "1a", 0.1046, 0.8569, 0.4379], ["C", "1a", 0.1652, 0.0302, 0.9008], ["C", "1a", 0.1744, 0.4733, 0.9144], ["C", "1a", 0.2365, 0.4876, 0.4948], ["C", "1a", 0.387, 0.3556, 0.5675], ["C", "1a", 0.4628, 0.1303, 0.581], ["C", "1a", 0.4543, 0.5218, 0.1346], ["C", "1a", 0.4737, 0.4224, 0.6363], ["C", "1a", 0.5535, 0.0644, 0.144], ["C", "1a", 0.5917, 0.078, 0.6561], ["C", "1a", 0.5966, 0.5355, 0.0302], ["C", "1a", 0.6038, 0.3723, 0.2082], ["C", "1a", 0.7374, 0.1587, 0.1626], ["C", "1a", 0.7564, 0.9869, 0.3461], ["C", "1a", 0.7659, 0.4765, 0.2375], ["C", "1a", 0.8029, 0.3926, 0.997], ["C", "1a", 0.8313, 0.6093, 0.8269], ["C", "1a", 0.8367, 0.6493, 0.4572], ["C", "1a", 0.8872, 0.004, 0.2364], ["C", "1a", 0.9065, 0.1943, 0.0621], ["C", "1a", 0.9002, 0.8182, 0.4118], ["C", "1a", 0.958, 0.4251, 0.895], ["H", "1a", 0.0435, 0.0501, 0.2366], ["H", "1a", 0.0619, 0.213, 0.0841], ["H", "1a", 0.0881, 0.8626, 0.0467], ["H", "1a", 0.1174, 0.6151, 0.9548], ["H", "1a", 0.1568, 0.2485, 0.7663], ["H", "1a", 0.2182, 0.891, 0.8582], ["H", "1a", 0.2823, 0.3466, 0.9593], ["H", "1a", 0.2888, 0.4982, 0.8424], ["H", "1a", 0.329, 0.0449, 0.9157], ["H", "1a", 0.3093, 0.434, 0.4183], ["H", "1a", 0.2995, 0.4733, 0.1331], ["H", "1a", 0.4237, 0.0248, 0.5395], ["H", "1a", 0.381, 0.6794, 0.1626], ["H", "1a", 0.4133, 0.0724, 0.2109], ["H", "1a", 0.4709, 0.1495, 0.0799], ["H", "1a", 0.4635, 0.5762, 0.6539], ["H", "1a", 0.4819, 0.3409, 0.2768], ["H", "1a", 0.5272, 0.6741, 0.981], ["H", "1a", 0.6334, 0.8995, 0.1276], ["H", "1a", 0.5895, 0.9558, 0.3492], ["H", "1a", 0.6844, 0.9307, 0.6927], ["H", "1a", 0.6722, 0.5868, 0.8115], ["H", "1a", 0.6706, 0.6335, 0.4483], ["H", "1a", 0.66, 0.6204, 0.2743], ["H", "1a", 0.7123, 0.1369, 0.3792], ["H", "1a", 0.78, 0.7597, 0.8604], ["H", "1a", 0.8496, 0.9669, 0.9816], ["H", "1a", 0.8776, 0.3743, 0.2896], ["H", "1a", 0.8862, 0.2002, 0.8189], ["H", "1a", 0.8817, 0.5222, 0.1704], ["H", "1a", 0.9522, 0.6199, 0.7548], ["H", "1a", 0.9134, 0.5126, 0.6034], ["H", "1a", 0.9522, 0.8471, 0.2083], ["H", "1a", 0.9769, 0.329, 0.5137], ["O", "1a", 0.1446, 1.0252, 0.4199], ["O", "1a", 0.2486, 0.7006, 0.4909], ["O", "1a", 0.6002, 0.2545, 0.6908]], "relaxed_in": "r²SCAN+rVV10", "starting_structure": "a measured one from the Crystallography Open Database"}, "values": {"sites": {"C1": {"Vzz_1e21_V_per_m2": 0.42, "asymmetry": 0.79}, "C2": {"Vzz_1e21_V_per_m2": -0.71, "asymmetry": 0.83}, "C3": {"Vzz_1e21_V_per_m2": -0.49, "asymmetry": 0.6}, "C4": {"Vzz_1e21_V_per_m2": -3.66, "asymmetry": 0.79}, "C5": {"Vzz_1e21_V_per_m2": -0.31, "asymmetry": 0.61}, "C6": {"Vzz_1e21_V_per_m2": 0.63, "asymmetry": 0.36}, "C7": {"Vzz_1e21_V_per_m2": 4.46, "asymmetry": 0.13}, "C8": {"Vzz_1e21_V_per_m2": 1.46, "asymmetry": 0.44}, "C9": {"Vzz_1e21_V_per_m2": 1.73, "asymmetry": 0.62}, "C10": {"Vzz_1e21_V_per_m2": -0.22, "asymmetry": 0.69}, "C11": {"Vzz_1e21_V_per_m2": 3.24, "asymmetry": 0.72}, "C12": {"Vzz_1e21_V_per_m2": 0.41, "asymmetry": 0.44}, "C13": {"Vzz_1e21_V_per_m2": 3.21, "asymmetry": 0.97}, "C14": {"Vzz_1e21_V_per_m2": 2.13, "asymmetry": 0.62}, "C15": {"Vzz_1e21_V_per_m2": 0.3, "asymmetry": 0.77}, "C16": {"Vzz_1e21_V_per_m2": -0.24, "asymmetry": 0.28}, "C17": {"Vzz_1e21_V_per_m2": 0.88, "asymmetry": 0.88}, "C18": {"Vzz_1e21_V_per_m2": 0.37, "asymmetry": 0.52}, "C19": {"Vzz_1e21_V_per_m2": 2.5, "asymmetry": 0.68}, "C20": {"Vzz_1e21_V_per_m2": 0.28, "asymmetry": 0.33}, "C21": {"Vzz_1e21_V_per_m2": 3.76, "asymmetry": 0.3}, "C22": {"Vzz_1e21_V_per_m2": -0.71, "asymmetry": 0.86}, "C23": {"Vzz_1e21_V_per_m2": -0.33, "asymmetry": 0.43}, "C24": {"Vzz_1e21_V_per_m2": -2.07, "asymmetry": 0.98}, "C25": {"Vzz_1e21_V_per_m2": -0.34, "asymmetry": 0.41}, "H1": {"Vzz_1e21_V_per_m2": 2.73, "asymmetry": 0.03, "isotope": "2H", "quadrupole_coupling_size_MHz": 0.189, "highest_NQR_line_MHz": 0.143}, "H2": {"Vzz_1e21_V_per_m2": 2.63, "asymmetry": 0.02, "isotope": "2H", "quadrupole_coupling_size_MHz": 0.182, "highest_NQR_line_MHz": 0.137}, "H3": {"Vzz_1e21_V_per_m2": 2.75, "asymmetry": 0.02, "isotope": "2H", "quadrupole_coupling_size_MHz": 0.19, "highest_NQR_line_MHz": 0.144}, "H4": {"Vzz_1e21_V_per_m2": 2.84, "asymmetry": 0.02, "isotope": "2H", "quadrupole_coupling_size_MHz": 0.196, "highest_NQR_line_MHz": 0.148}, "H5": {"Vzz_1e21_V_per_m2": 2.75, "asymmetry": 0.02, "isotope": "2H", "quadrupole_coupling_size_MHz": 0.19, "highest_NQR_line_MHz": 0.144}, "H6": {"Vzz_1e21_V_per_m2": 2.76, "asymmetry": 0.01, "isotope": "2H", "quadrupole_coupling_size_MHz": 0.191, "highest_NQR_line_MHz": 0.144}, "H7": {"Vzz_1e21_V_per_m2": 2.87, "asymmetry": 0.02, "isotope": "2H", "quadrupole_coupling_size_MHz": 0.198, "highest_NQR_line_MHz": 0.15}, "H8": {"Vzz_1e21_V_per_m2": 2.82, "asymmetry": 0.03, "isotope": "2H", "quadrupole_coupling_size_MHz": 0.195, "highest_NQR_line_MHz": 0.148}, "H9": {"Vzz_1e21_V_per_m2": 2.73, "asymmetry": 0.01, "isotope": "2H", "quadrupole_coupling_size_MHz": 0.189, "highest_NQR_line_MHz": 0.142}, "H10": {"Vzz_1e21_V_per_m2": 2.59, "asymmetry": 0.06, "isotope": "2H", "quadrupole_coupling_size_MHz": 0.179, "highest_NQR_line_MHz": 0.137}, "H11": {"Vzz_1e21_V_per_m2": 2.71, "asymmetry": 0.01, "isotope": "2H", "quadrupole_coupling_size_MHz": 0.187, "highest_NQR_line_MHz": 0.141}, "H12": {"Vzz_1e21_V_per_m2": 2.9, "asymmetry": 0.05, "isotope": "2H", "quadrupole_coupling_size_MHz": 0.201, "highest_NQR_line_MHz": 0.153}, "H13": {"Vzz_1e21_V_per_m2": 2.71, "asymmetry": 0.03, "isotope": "2H", "quadrupole_coupling_size_MHz": 0.187, "highest_NQR_line_MHz": 0.142}, "H14": {"Vzz_1e21_V_per_m2": 2.77, "asymmetry": 0.03, "isotope": "2H", "quadrupole_coupling_size_MHz": 0.191, "highest_NQR_line_MHz": 0.145}, "H15": {"Vzz_1e21_V_per_m2": 2.82, "asymmetry": 0.01, "isotope": "2H", "quadrupole_coupling_size_MHz": 0.195, "highest_NQR_line_MHz": 0.147}, "H16": {"Vzz_1e21_V_per_m2": 3.0, "asymmetry": 0.11, "isotope": "2H", "quadrupole_coupling_size_MHz": 0.207, "highest_NQR_line_MHz": 0.161}, "H17": {"Vzz_1e21_V_per_m2": 2.71, "asymmetry": 0.01, "isotope": "2H", "quadrupole_coupling_size_MHz": 0.187, "highest_NQR_line_MHz": 0.141}, "H18": {"Vzz_1e21_V_per_m2": 2.89, "asymmetry": 0.08, "isotope": "2H", "quadrupole_coupling_size_MHz": 0.2, "highest_NQR_line_MHz": 0.154}, "H19": {"Vzz_1e21_V_per_m2": 2.8, "asymmetry": 0.02, "isotope": "2H", "quadrupole_coupling_size_MHz": 0.194, "highest_NQR_line_MHz": 0.146}, "H20": {"Vzz_1e21_V_per_m2": 2.7, "asymmetry": 0.04, "isotope": "2H", "quadrupole_coupling_size_MHz": 0.186, "highest_NQR_line_MHz": 0.142}, "H21": {"Vzz_1e21_V_per_m2": 2.97, "asymmetry": 0.12, "isotope": "2H", "quadrupole_coupling_size_MHz": 0.206, "highest_NQR_line_MHz": 0.16}, "H22": {"Vzz_1e21_V_per_m2": 2.79, "asymmetry": 0.02, "isotope": "2H", "quadrupole_coupling_size_MHz": 0.193, "highest_NQR_line_MHz": 0.146}, "H23": {"Vzz_1e21_V_per_m2": 2.8, "asymmetry": 0.05, "isotope": "2H", "quadrupole_coupling_size_MHz": 0.193, "highest_NQR_line_MHz": 0.147}, "H24": {"Vzz_1e21_V_per_m2": 2.81, "asymmetry": 0.02, "isotope": "2H", "quadrupole_coupling_size_MHz": 0.194, "highest_NQR_line_MHz": 0.147}, "H25": {"Vzz_1e21_V_per_m2": 2.74, "asymmetry": 0.03, "isotope": "2H", "quadrupole_coupling_size_MHz": 0.189, "highest_NQR_line_MHz": 0.143}, "H26": {"Vzz_1e21_V_per_m2": 2.79, "asymmetry": 0.02, "isotope": "2H", "quadrupole_coupling_size_MHz": 0.193, "highest_NQR_line_MHz": 0.145}, "H27": {"Vzz_1e21_V_per_m2": 2.72, "asymmetry": 0.03, "isotope": "2H", "quadrupole_coupling_size_MHz": 0.188, "highest_NQR_line_MHz": 0.142}, "H28": {"Vzz_1e21_V_per_m2": 2.77, "asymmetry": 0.02, "isotope": "2H", "quadrupole_coupling_size_MHz": 0.191, "highest_NQR_line_MHz": 0.144}, "H29": {"Vzz_1e21_V_per_m2": 2.68, "asymmetry": 0.03, "isotope": "2H", "quadrupole_coupling_size_MHz": 0.186, "highest_NQR_line_MHz": 0.14}, "H30": {"Vzz_1e21_V_per_m2": 2.79, "asymmetry": 0.02, "isotope": "2H", "quadrupole_coupling_size_MHz": 0.193, "highest_NQR_line_MHz": 0.146}, "H31": {"Vzz_1e21_V_per_m2": 2.77, "asymmetry": 0.03, "isotope": "2H", "quadrupole_coupling_size_MHz": 0.191, "highest_NQR_line_MHz": 0.145}, "H32": {"Vzz_1e21_V_per_m2": 2.69, "asymmetry": 0.04, "isotope": "2H", "quadrupole_coupling_size_MHz": 0.186, "highest_NQR_line_MHz": 0.141}, "H33": {"Vzz_1e21_V_per_m2": 2.74, "asymmetry": 0.03, "isotope": "2H", "quadrupole_coupling_size_MHz": 0.189, "highest_NQR_line_MHz": 0.143}, "H34": {"Vzz_1e21_V_per_m2": 2.65, "asymmetry": 0.03, "isotope": "2H", "quadrupole_coupling_size_MHz": 0.183, "highest_NQR_line_MHz": 0.139}, "O1": {"Vzz_1e21_V_per_m2": -15.1, "asymmetry": 0.04, "Vzz_axis": "at 89° to its shortest bond (to C)", "isotope": "17O", "quadrupole_coupling_size_MHz": 9.33, "highest_NQR_line_MHz": 2.8}, "O2": {"Vzz_1e21_V_per_m2": 15.7, "asymmetry": 0.57, "Vzz_axis": "at 33° to its shortest bond (to C)", "isotope": "17O", "quadrupole_coupling_size_MHz": 9.74, "highest_NQR_line_MHz": 2.77}, "O3": {"Vzz_1e21_V_per_m2": 13.5, "asymmetry": 0.06, "Vzz_axis": "at 36° to its shortest bond (to C)", "isotope": "17O", "quadrupole_coupling_size_MHz": 8.38, "highest_NQR_line_MHz": 2.51}}}, "ground_state": {"method": "r²SCAN+rVV10", "program": "dft", "energy_above_hull_meV_per_atom": 138, "magnetic_order": "none"}, "notes_on_the_results": {"notes": ["By Löwdin's projections, O1's p orbital along the axis of Vzz holds 1.82 electrons, and the two across it 1.47 each on average; O2's p orbital along the axis of Vzz holds 1.27 electrons, and the two across it 1.72 each on average; O3's p orbital along the axis of Vzz holds 1.28 electrons, and the two across it 1.67 each on average. These counts move charge from anions to cations, so they compare only between sites with like neighbours, and to about 0.03 electron. In our tests such counts followed large changes of a gradient, but not always those of about 10%.", "Where the asymmetry is near 1, Vzz's sign and axis say little.", "The remaining notes are on the crystal's structure and ground state.", "Its volume ends 6% smaller than in the measured structure from which it began. The calculation leaves out thermal and zero-point expansion."]}, "run_times": {"this_property": ["r²SCAN+rVV10 single point with electric field gradients (62 atoms, 90 k-points): 39 s on 16 vCPUs (AMD EPYC).", "r²SCAN+rVV10 single point (62 atoms, 90 k-points): 56 s on 16 vCPUs (AMD EPYC).", "Together these used 25 vCPU-minutes."]}}